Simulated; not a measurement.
{"formula": "Cu2HfSeS2", "space_group": "C2/m", "property": "effective masses", "method": {"name": "r²SCAN without spin–orbit coupling or phonons, as the bare bands' conductivity masses, averaged over each edge's carriers at 300 K", "program": "The DFT code and BoltzTraP2 26.3.1"}, "notes": ["A carrier's mass is the harmonic mean over directions.", "The distance to the next band is the least at one k-point, among the states within 0.1 eV of the edge.", "Coordinates of k are in the reciprocal axes of the conventional cell.", "The remaining notes are on the crystal's structure and ground state.", "r²SCAN puts Cu's and Ag's filled d levels too high, so such a compound's gap is typically 0.6 to 1.1 eV too narrow, and can close."], "caution": "Some of these results are doubtful; see the notes after them.", "structure": {"cell": {"a": 18.426, "b": 3.763, "c": 6.621, "beta": 94.85}, "sites": [["Cu", "4i", 0.0403, 0, 0.1673], ["Cu", "4i", 0.2936, 0, 0.5368], ["Hf", "4i", 0.3493, 0, 0.951], ["Se", "4i", 0.4201, 0, 0.6309], ["S", "4i", 0.0885, 0, 0.8545], ["S", "4i", 0.2437, 0, 0.215]], "relaxed_in": "r²SCAN", "starting_structure": "a calculated one from the Open Quantum Materials Database"}, "values": {"electron_mass_mₑ": 0.84, "electron_masses_by_direction_mₑ": {"along b": 0.43, "at 18° from the normal to the bc plane": 1.1, "at 18° from c": 2.7}, "electron_density_of_states_mass_mₑ": 1.1, "effective_density_of_conduction_states_at_300_K_per_cm3": 3e+19, "conduction_bottom_at": "zone-boundary point k = (0, 0, 0.5)", "distance_to_the_next_conduction_band_eV": 0.61, "hole_mass_mₑ": 0.87, "hole_masses_by_direction_mₑ": {"along b": 0.38, "at 12° from [101]": 1.7, "at 27° from c": 4.8}, "hole_density_of_states_mass_mₑ": 1.3, "effective_density_of_valence_states_at_300_K_per_cm3": 3.7e+19, "valence_top_at": "zone-boundary point k = (1, 0, 0)", "distance_to_the_next_valence_band_eV": 0.25}, "ground_state": {"method": "r²SCAN", "program": "dft", "energy_above_hull_meV_per_atom": 24, "magnetic_order": "none"}, "notes_on_the_results": {"notes": ["The gap of these bands, 0.51 eV, is well under HSE06's with spin–orbit coupling, 1.14, so their edges may be other states than the real ones, or have other shapes."], "on_the_method": {"known_error": "These bands' gap is far from HSE06's, which our tests don't cover, and a light band's mass can then be off by a factor of two or more."}}, "run_times": {"this_property": ["r²SCAN single point with band energies, 5 runs (12 atoms, 135 k-points): from 12 s (bands at 69 k-points) to 19 s (bands at 320 k-points) on 16 vCPUs (AMD EPYC), summing to 75 s.", "BoltzTraP2, band interpolation and Boltzmann transport (12 atoms, 5 bands, 506 irreducible k-points): 5 s on 4 vCPUs (AMD EPYC).", "Together these used 20 vCPU-minutes."]}}